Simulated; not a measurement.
{"formula": "SrFe2AsP", "space_group": "I4mm", "property": "orbital make-up of the electronic states", "method": {"name": "r²SCAN, with Löwdin's projections of the states", "program": "our DFT code", "known_error": "In our tests on 61 crystals, our DFT code and VASP agreed within 0.05 eV on a centre and 1 point on a share nine times in ten, but another choice of orbitals often changes a share by 10 to 60% of itself, and typically moves a centre by 0.1 eV, or by 0.3 for an early metal's d and 0.7 for a metal's p."}, "notes": ["Our DFT code projects the states on free atoms' orbitals, made orthogonal by Löwdin's method, and our own script averages over energy, so counts and shares are approximate.", "A shell's centre is the mean energy of the middle 80% of its filled states, over all its element's atoms, and its marks are the means around their 10% and 90% points. Its count includes its share of the bonds, so a formally empty shell has one too.", "Energies are from the Fermi level, and states are counted down to −12 eV, or −17 for As 4s, As 4p and P 3p. A shell may have gaps between its marks, so its centre is a mean and needn't be a level. Weight in a distant band can pull a mark far out, and the centre too.", "Densities of states are of both spins, and are converged to about 5%, except beside narrow peaks and in dips. Those at the Fermi level are averaged over about 0.1 eV, so beside a steep edge they take in its tail.", "The rest of the states lies in shells that aren't named, such as most elements' outer s, or in no orbital, as between the atoms. Most metals' empty p shells aren't projected on, so their neighbours' counts and shares take in part of that weight.", "The empty d shell of Sr is projected on for the shares, and not for the counts.", "The d shell of Sr is wide enough to take in part of the neighbours' states, so its weight at the Fermi level can be too high.", "The remaining notes are on the crystal's structure and ground state.", "r²SCAN puts the magnetic metals Cr, Fe and Co too low in energy beside many of their compounds, so one that has been made can seem unstable, most of all where that element is among its competing phases.", "In square sheets of Fe in tetrahedra, r²SCAN gives moments that are too large, and often a gap. Real crystals with such sheets are mostly metals, with smaller moments or, as in FeSe and LiFeAs, no magnetic order.", "r²SCAN can give a metal moments that are too large, or that the real one lacks, and can choose the wrong order."], "caution": "The crystal's structure or ground state is in some doubt; see the notes after the results.", "structure": {"cell": {"a": 3.911, "c": 12.34}, "sites": [["Sr", "2a", 0, 0, 0], ["Fe", "4b", 0, 0.5, 0.2411], ["As", "2a", 0, 0, 0.3568], ["P", "2a", 0, 0, 0.6414]], "relaxed_in": "r²SCAN", "starting_structure": "a calculated one from the Materials Project"}, "values": {"filled_shells": {"Fe 3d": {"electrons_per_atom": 6.8, "centre_eV": -2.93, "lower_mark_eV": -4.9, "upper_mark_eV": -0.8}, "As 4s": {"electrons_per_atom": 1.7, "centre_eV": -11.61, "lower_mark_eV": -12.3, "upper_mark_eV": -7.8}, "As 4p": {"electrons_per_atom": 4.3, "centre_eV": -3.56, "lower_mark_eV": -5.5, "upper_mark_eV": -1.2}, "P 3p": {"electrons_per_atom": 4.3, "centre_eV": -3.87, "lower_mark_eV": -5.6, "upper_mark_eV": -1.3}}, "states_at_the_fermi_level_per_eV_per_atom": 0.1, "mean_states_per_eV_per_atom_in_ranges_from_the_fermi_level": {"−1.5 to 0 eV": 0.63, "−0.3 to 0 eV": 0.091, "0 to 0.3 eV": 0.2, "0 to 1.5 eV": 0.74}, "shares_at_the_fermi_level_percent": {"Fe 3d": 56, "Sr 4d": 15, "P 3p": 8, "As 4p": 8, "As 4s": 1, "the rest": 11}, "states_at_the_fermi_level_per_eV_per_atom_of_its_element": {"Sr 4d": 0.076, "Fe 3d": 0.14, "As 4s": 0.006, "As 4p": 0.042, "P 3p": 0.042}}, "ground_state": {"method": "r²SCAN", "program": "our DFT code", "energy_above_hull_meV_per_atom": 5, "magnetic_order": "antiferromagnetic"}, "notes_on_the_results": {"notes": ["Within 1.5 eV of the Fermi level the density of states, per eV and atom and averaged over about 0.1 eV, is highest (1.36) at +1.25 eV. Within 1.5 eV of the Fermi level it is lowest (0.084) at −0.10 eV.", "The remaining notes are on the crystal's structure and ground state.", "In its magnetic order, a distortion strains the crystal by up to 1.9%, which is averaged out in the structure that is given."]}, "run_times": {"this_property": ["Our DFT code, r²SCAN single point with density of states, 2 runs (10 atoms, 7×7×7 k-mesh, 2,028-point k-mesh for the density of states, spin-polarised): 2.1 to 2.4 min each on 16 vCPUs (AMD EPYC).", "Of these, the runs added for the analysis of the shells (methods run: r²SCAN) used 38 vCPU-minutes.", "Of these, the runs added for the analysis of the Fermi level (methods run: r²SCAN) used 33 vCPU-minutes.", "A calculation may also rest on runs that weren't added for it."]}}